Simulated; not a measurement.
{"series": "Crystals in Pm-3m with 6 B and 1 X in the primitive cell: Hall coefficients", "what_changes": "the element X, and at times its site or the structure's type", "about": "These values are gathered from the members' own records, and the series may have further members that aren't given here. A pair of members is compared in the methods that have both. The methods disagree on it if two put it in opposite orders, each by more than any stated margin, and it's otherwise too close to tell if one is within that margin. Signs are counted likewise. A percentage is null where the mean size is within the margin. Agreement between methods doesn't show that they're right.", "quantities": [{"quantity": "the mean weak-field Hall coefficient at 295 K, for equal mean free paths, in 1e-10 m³/C", "methods_and_checks": ["Plane-wave PAW DFT, on perfect crystals at zero pressure, some of which may really be disordered, or stable only at another pressure or temperature. The main method is r²SCAN. Every method takes the main one's 0 K lattice. The transport is semiclassical, and the scattering isn't calculated: all states are assumed to have equal paths. The mean is a third of the Hall tensor's trace, and is negative for electrons. Our Hall coefficients missed their lab check, which was fixed beforehand for equal paths. In 15 nonmagnetic compounds at room temperature, two of them silicides and none an aluminide, the main method's differed from the measured ones by a median 59%, with one sign wrong, and 5 of 14 elements' signs were wrong too. For equal times the compounds' differed by 57%, with no sign wrong. With the phonons' own scattering they differed by 39%, with no sign wrong, in the 14 that gave a value. Most of the measurements are of films or were read off figures, and three doubtful ones were left out. Other studies of three of our worst misses, which we looked for only afterwards, differ from those used by up to tenfold and lie nearer to ours, so these figures may overstate our errors up to twofold."], "members": [{"member": "KB6 (Pm-3m)", "note": "In HSE06 the program warned of a possible lower state, with a gap or unpaired spins, though true metals can get that warning too. None was searched for.", "r²SCAN": 3.5, "PBEsol": 3.8, "LAK": 3.42, "HSE06": 3.41}, {"member": "YB6 (Pm-3m)", "r²SCAN": -2.29, "PBEsol": -2.0, "LAK": -2.11, "HSE06": -1.6, "r²SCAN with spin–orbit coupling": -2.29}, {"member": "LaB6 (Pm-3m)", "r²SCAN": -1.51, "PBEsol": -1.72, "LAK": -1.89, "HSE06": -3.9, "r²SCAN with spin–orbit coupling": -1.53}], "agreement": {"margin": 0.05, "all methods": {"on_each_member's_sign": {"agree": 3, "disagree": 0}, "on_each_pair's_order": {"agree": 2, "disagree": 1}}, "PBEsol against r²SCAN": {"on_each_member's_sign": {"agree": 3, "disagree": 0}, "on_each_pair's_order": {"agree": 3, "disagree": 0}, "mean_difference": 0.127, "mean_absolute_difference_as_percent_of_the_mean_size": 11.0, "mean_absolute_difference_in_changes_between_members_as_percent_of_their_mean_size": 8.8}, "LAK against r²SCAN": {"on_each_member's_sign": {"agree": 3, "disagree": 0}, "on_each_pair's_order": {"agree": 3, "disagree": 0}, "mean_difference": -0.0933, "mean_absolute_difference_as_percent_of_the_mean_size": 8.8, "mean_absolute_difference_in_changes_between_members_as_percent_of_their_mean_size": 9.7}, "HSE06 against r²SCAN": {"on_each_member's_sign": {"agree": 3, "disagree": 0}, "on_each_pair's_order": {"agree": 2, "disagree": 1}, "mean_difference": -0.597, "mean_absolute_difference_as_percent_of_the_mean_size": 43.4, "mean_absolute_difference_in_changes_between_members_as_percent_of_their_mean_size": 53.2}, "r²SCAN with spin–orbit coupling against r²SCAN": {"on_each_member's_sign": {"agree": 2, "disagree": 0}, "on_each_pair's_order": {"agree": 1, "disagree": 0}, "mean_difference": -0.01, "mean_absolute_difference_as_percent_of_the_mean_size": 0.5, "mean_absolute_difference_in_changes_between_members_as_percent_of_their_mean_size": 2.6}}}, {"quantity": "the mean weak-field Hall coefficient at 295 K, for equal relaxation times, in 1e-10 m³/C", "methods_and_checks": ["Plane-wave PAW DFT, on perfect crystals at zero pressure, some of which may really be disordered, or stable only at another pressure or temperature. The main method is r²SCAN. Every method takes the main one's 0 K lattice. The transport is semiclassical, and the scattering isn't calculated: all states are assumed to have equal times. The mean is a third of the Hall tensor's trace, and is negative for electrons. Our Hall coefficients missed their lab check, which was fixed beforehand for equal paths. In 15 nonmagnetic compounds at room temperature, two of them silicides and none an aluminide, the main method's differed from the measured ones by a median 59%, with one sign wrong, and 5 of 14 elements' signs were wrong too. For equal times the compounds' differed by 57%, with no sign wrong. With the phonons' own scattering they differed by 39%, with no sign wrong, in the 14 that gave a value. Most of the measurements are of films or were read off figures, and three doubtful ones were left out. Other studies of three of our worst misses, which we looked for only afterwards, differ from those used by up to tenfold and lie nearer to ours, so these figures may overstate our errors up to twofold."], "members": [{"member": "KB6 (Pm-3m)", "note": "In HSE06 the program warned of a possible lower state, with a gap or unpaired spins, though true metals can get that warning too. None was searched for.", "r²SCAN": 3.13, "PBEsol": 3.08, "LAK": 3.15, "HSE06": 3.14}, {"member": "YB6 (Pm-3m)", "r²SCAN": -3.8, "PBEsol": -3.73, "LAK": -3.8, "HSE06": -3.68, "r²SCAN with spin–orbit coupling": -3.79}, {"member": "LaB6 (Pm-3m)", "r²SCAN": -3.66, "PBEsol": -3.74, "LAK": -3.78, "HSE06": -4.22, "r²SCAN with spin–orbit coupling": -3.67}], "agreement": {"margin": 0.05, "all methods": {"on_each_member's_sign": {"agree": 3, "disagree": 0}, "on_each_pair's_order": {"agree": 2, "disagree": 1}}, "PBEsol against r²SCAN": {"on_each_member's_sign": {"agree": 3, "disagree": 0}, "on_each_pair's_order": {"agree": 2, "disagree": 0, "too_close_to_tell": 1}, "mean_difference": -0.02, "mean_absolute_difference_as_percent_of_the_mean_size": 1.9, "mean_absolute_difference_in_changes_between_members_as_percent_of_their_mean_size": 2.2}, "LAK against r²SCAN": {"on_each_member's_sign": {"agree": 3, "disagree": 0}, "on_each_pair's_order": {"agree": 2, "disagree": 0, "too_close_to_tell": 1}, "mean_difference": -0.0333, "mean_absolute_difference_as_percent_of_the_mean_size": 1.3, "mean_absolute_difference_in_changes_between_members_as_percent_of_their_mean_size": 2.0}, "HSE06 against r²SCAN": {"on_each_member's_sign": {"agree": 3, "disagree": 0}, "on_each_pair's_order": {"agree": 2, "disagree": 1}, "mean_difference": -0.143, "mean_absolute_difference_as_percent_of_the_mean_size": 6.5, "mean_absolute_difference_in_changes_between_members_as_percent_of_their_mean_size": 9.8}, "r²SCAN with spin–orbit coupling against r²SCAN": {"on_each_member's_sign": {"agree": 2, "disagree": 0}, "on_each_pair's_order": {"agree": 1, "disagree": 0}, "mean_difference": 0.0, "mean_absolute_difference_as_percent_of_the_mean_size": 0.3, "mean_absolute_difference_in_changes_between_members_as_percent_of_their_mean_size": 14.3}}}, {"quantity": "the transverse magnetoresistance at 295 K, in 10 T and for a path of 10 nm, in %", "methods_and_checks": ["Plane-wave PAW DFT, on perfect crystals at zero pressure, some of which may really be disordered, or stable only at another pressure or temperature. The main method is r²SCAN. Every method takes the main one's 0 K lattice. The transport is semiclassical, and the scattering isn't calculated: all states are assumed to have equal paths. It's a mean over three axes at right angles, and has no lab check."], "members": [{"member": "KB6 (Pm-3m)", "note": "In HSE06 the program warned of a possible lower state, with a gap or unpaired spins, though true metals can get that warning too. None was searched for.", "r²SCAN": 0.31, "PBEsol": 0.55, "LAK": 0.24, "HSE06": 0.24}, {"member": "YB6 (Pm-3m)", "r²SCAN": 0.97, "PBEsol": 0.9, "LAK": 0.97, "HSE06": 0.93, "r²SCAN with spin–orbit coupling": 0.94}, {"member": "LaB6 (Pm-3m)", "r²SCAN": 1.1, "PBEsol": 1.0, "LAK": 1.1, "HSE06": 1.2, "r²SCAN with spin–orbit coupling": 1.1}], "agreement": {"margin": 0.01, "all methods": {"on_each_member's_sign": {"agree": 3, "disagree": 0}, "on_each_pair's_order": {"agree": 3, "disagree": 0}}, "PBEsol against r²SCAN": {"on_each_member's_sign": {"agree": 3, "disagree": 0}, "on_each_pair's_order": {"agree": 3, "disagree": 0}, "mean_difference": 0.0233, "mean_absolute_difference_as_percent_of_the_mean_size": 17.2, "mean_absolute_difference_in_changes_between_members_as_percent_of_their_mean_size": 43.0}, "LAK against r²SCAN": {"on_each_member's_sign": {"agree": 3, "disagree": 0}, "on_each_pair's_order": {"agree": 3, "disagree": 0}, "mean_difference": -0.0233, "mean_absolute_difference_as_percent_of_the_mean_size": 2.9, "mean_absolute_difference_in_changes_between_members_as_percent_of_their_mean_size": 8.9}, "HSE06 against r²SCAN": {"on_each_member's_sign": {"agree": 3, "disagree": 0}, "on_each_pair's_order": {"agree": 3, "disagree": 0}, "mean_difference": -0.00333, "mean_absolute_difference_as_percent_of_the_mean_size": 8.8, "mean_absolute_difference_in_changes_between_members_as_percent_of_their_mean_size": 21.5}, "r²SCAN with spin–orbit coupling against r²SCAN": {"on_each_member's_sign": {"agree": 2, "disagree": 0}, "on_each_pair's_order": {"agree": 1, "disagree": 0}, "mean_difference": -0.015, "mean_absolute_difference_as_percent_of_the_mean_size": 1.4, "mean_absolute_difference_in_changes_between_members_as_percent_of_their_mean_size": 23.1}}}]}